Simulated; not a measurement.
{"property": "hyperfine couplings of a paramagnetic defect, as ESR and ENDOR would see them", "host": "silicon", "formula": "Si", "defect": "Re on a site of Si", "symbol": "Re_Si", "charge": 0, "spin_S": "1/2", "method": "Every coupling is calculated by DFT, and not measured, in the plane-wave PAW program VASP 6.6.1 (a patched build), with the tensors as in Szász, Hornos, Marsman and Gali (Phys. Rev. B 88, 075202). Each is under its method's name: the screened hybrid HSE06; DD-PBE0, an unscreened hybrid with a share of 1/ε∞ = 0.089 of exact exchange (with ε∞ from HSE06 in our DFT code); the meta-GGA r²SCAN; or the GGA PBEsol. With less exact exchange a trapped carrier tends to spread further. The cell has 216 sites, on r²SCAN's lattice from our DFT code, with the Γ point alone, a cutoff of 400 eV and the PAW files Re_pv and Si_GW. The starting structure and the spin came from an earlier search over sites, shapes and spins, in r²SCAN and HSE06 in our DFT code. HSE06 relaxed it at that spin, aiming at forces under 0.05 eV/Å. Each method was then made self-consistent at that one structure and spin, from HSE06's orbitals. To show the one k-point's error, which is probably smaller in the hybrids, PBEsol was also run on a 2×2×2 Monkhorst–Pack mesh. The contact term includes VASP's perturbative term for the core's polarisation at Re, which VASP finds with a GGA's potential in every method. It leaves out the frozen core's polarisation at Si. No quadrupole coupling is given for Re, as the field gradient there depends too much on the PAW file or on spin–orbit coupling. The calculation is scalar-relativistic, with no spin–orbit coupling, and so has no g shift and no orbital term. It has no vibrations either. Nuclear spins, moments and abundances are from EasySpin's table, after Stone (IAEA INDC(NDS)-0658 and 0650).", "lab_check": "For transition-metal guests' own nuclei, the method missed its check against 28 measured couplings: HSE06's median error in a coupling's size was 39%, with 8 within 30%. DD-PBE0's was 39%, r²SCAN's 51% and PBEsol's 48%. Even the 16 d³ and d⁵ ions of V to Fe, which have little orbital moment, were all too small in size in HSE06, by 30 to 57%. The 5 d⁷ and d⁸ ions of Co, Ni and Cu, whose orbital term is left out, were all too large, by 15 to 216%. For nuclei other than transition-metal guests' own, the method passed its check against 73 measured couplings of 45 centres: HSE06's median error in a coupling's size was 7%, with 65 within 30%. DD-PBE0's was 7%, r²SCAN's 10% and PBEsol's 19%. HSE06's median error in 16 measured quadrupole couplings' sizes was 8%, and 58 of 71 centres had the point group of their source's model. Signs weren't checked, and many of the measured values were read from abstracts or from others' tables. Another 8 measured centres have no finished calculation.", "known_error": "In tests in HSE06 on a few centres, the largest coupling of the atom with the most spin changed by up to 7% in a cell twice as large (5 centres, in SiC, AlN, Si₃N₄ and HfO₂), by up to 3% with a higher cutoff and finer grids (9 centres), and by under 1% when relaxed further (10). In the first two of those tests, weaker couplings changed by up to 11% and 6%. All of those were at the Γ point. For five more centres in smaller cells of InGaZnO₄, In₂O₃ and ZnO, three of them at a mean-value point, the higher cutoff and finer grids changed none by over 4%. In narrower gaps the spin reaches further, and the errors are larger: for Se⁺ in Si, in PBEsol, 512 sites on a mesh changed the nearest Si's coupling by about 20%, and a weaker one by over a factor of two. Each PAW file was tested on a few small radicals or free ions, against all-electron X2C in PySCF in the same functional, with the coupling's operator by our own code. Each isotope below has VASP's error in a for the worst test with s-like spin, and for the worst with pure p or d spin, whose a comes from polarisation alone, where there was such a test. Those errors are percentages of the all-electron HSE06 value, and a positive one lies on the side away from zero. With p or d spin, much of r²SCAN's and PBEsol's difference from HSE06 in a is this error in the core's treatment, so b and the atoms' spins compare the functionals more fairly. The field gradients weren't tested in that way. Quadrupole couplings of B, Zn, Ga, Ge and In may be somewhat off. Searching 47 defects again, with three times the random moves, found a state that was over 0.1 eV lower at 5 of their 154 stable charges (3%), all in oxides.", "definitions": "Couplings are for H = S·A·I, with the state's whole spin S, and include the sign of the isotope's magnetic moment. The isotropic part a is the contact term. The axial part b is half of the dipolar principal value of largest size, so an axial tensor has a + 2b along its axis and a − b across it. At g = 2, 28.0 MHz splits a line by 1 mT. Vzz is the electric field gradient's principal value of largest size, and η is |Vxx − Vyy|/|Vzz|. In the methods other than HSE06, b and Vzz are from the principal values whose axes lie nearest to HSE06's. An atom's spin is the net spin, in electrons, of all the space that is nearer to it than to any other atom, so a vacancy's is shared among its neighbours. The parts by angular momentum are those within its PAW sphere, which misses much of a diffuse orbital and can take in some of a neighbour's. Places are in Å from the defect's middle. They and the axes are in the Cartesian frame of the primitive cell below. A small v is a vacancy.", "notes": ["In PBEsol most of the spin has spread or moved to other atoms than HSE06's, as when the level falls in a band, so the values there aren't of the same state.", "In HSE06, DD-PBE0 and PBEsol on the mesh the spin has clearly less symmetry than the point group given, so the values there are means over unlike nuclei or directions.", "In PBEsol on the mesh the spin on its main atom has another shape than in HSE06, so the electronic state there is probably another one.", "In PBEsol and PBEsol on the mesh a level is partly filled, or a filled one lies above an empty one, so there the state isn't a gapped ground state at this spin.", "Spin lies in the d shell of Re. Except in high-spin d⁵ and octahedral d³, the missing orbital term can change its couplings by up to a factor of three, or even their sign.", "No a is given for Re. ", "Re's b may be too large, through its PAW file."], "structure_in_HSE06": {"in_words": "One Re lies on a 4-fold site of Si, with 4 Si at 2.37 Å.", "atoms_as_element_x_y_z_spin": ["Re 0.00 0.00 0.00 0.86", "Si -1.37 -1.37 1.37 0.00", "Si -1.38 1.36 -1.37 0.00", "Si 1.36 -1.38 -1.37 0.00", "Si 1.36 1.37 1.38 0.00"]}, "spin_on_all_atoms_by_element": {"HSE06": {"Re": 0.86, "Si": 0.14}, "DD-PBE0": {"Re": 0.75, "Si": 0.25}, "r²SCAN": {"Re": 0.78, "Si": 0.22}, "PBEsol": {"Re": 0.02, "Si": 0.98}, "PBEsol on the mesh": {"Re": 0.54, "Si": 0.46}}, "isotopes": {"¹⁸⁷Re": {"I": "5/2", "γ/2π_MHz/T": 9.817, "Q_barn": 2.07, "natural_abundance_percent": 62.6, "tests_on_radicals": {"with pure d spin": {"all_electron_a_in_HSE06_MHz": -1908, "VASP's_error_percent": {"HSE06": -3, "r²SCAN": 2, "PBEsol": 18}}}}, "²⁹Si": {"I": "1/2", "γ/2π_MHz/T": -8.465, "natural_abundance_percent": 4.6832, "tests_on_radicals": {"with s-like spin": {"all_electron_a_in_HSE06_MHz": -416, "VASP's_error_percent": {"HSE06": 1, "r²SCAN": -5, "PBEsol": 2}}, "with pure p spin": {"all_electron_a_in_HSE06_MHz": -145, "VASP's_error_percent": {"HSE06": 3, "r²SCAN": -15, "PBEsol": 8}}, "VASP's_error_in_b_in_HSE06_percent": -1}}}, "about_the_shells": "No symmetry was imposed on the runs. The approximate point group has those of the crystal's operations that keep the nearby atoms within 0.07 Å (0.2 Å in a flexible network, if its bonds match), and the main spins and their couplings within 15%, in HSE06 or on a mesh if one was run. Spins and tensors are averaged over it, since the supercell and its k-point often have less symmetry than the defect. Where they split like nuclei by more than that, the group found is too low. A shell is the nuclei of one element that lie about as far from the defect's middle and whose principal values match within about 5% of the largest, by symmetry or by chance. Its values are their mean, and its place, neighbours and axis are those of one of them. Only the defect's own atoms, those with the most spin and the most strongly coupled are given, and none that lies nearly as close to the defect's image in the next cell. The values are for one frozen structure, whose spin can be gathered on fewer atoms than ESR finds. A real centre that hops or tunnels between like distortions shows their average, and one on another of the host's sites may differ. This centre's point group is instead that of a tighter relaxation in our DFT code. Its atoms' places here fit that group too, but its main spins or their tensors depart from it by over 15%, so their means are rougher than usual.", "approximate_point_group": "D2d", "shells": [{"nucleus": "¹⁸⁷Re", "count": 1, "role": "the defect's own and the one with the most spin in HSE06", "place_Å": "0.00 0.00 0.00", "neighbours": "4 Si at 2.37 Å", "spin_on_each_atom": {"HSE06": 0.858, "DD-PBE0": 0.751, "r²SCAN": 0.781, "PBEsol": 0.021, "PBEsol on the mesh": 0.544}, "spin_in_its_sphere_in_HSE06": {"s": 0.013, "d": 0.763}, "axial_b_MHz": {"HSE06": 152, "DD-PBE0": 141, "r²SCAN": 116, "PBEsol": -1.05, "PBEsol on the mesh": -12.8}, "axis_of_b_in_HSE06": "0.00 0.00 1.00"}, {"nucleus": "²⁹Si", "count": 4, "place_Å": "1.36 -1.38 -1.37", "from_the_nearest_atom_with_the_most_spin_Å": 2.37, "neighbours": "3 Si at 2.36 to 2.37 Å and 1 Re at 2.37 Å", "spin_on_each_atom": {"HSE06": -0.001, "DD-PBE0": 0.007, "r²SCAN": 0.002, "PBEsol": 0.002, "PBEsol on the mesh": 0.013}, "spin_in_its_sphere_in_HSE06": {"s": -0.004, "p": -0.015, "d": 0.006}, "isotropic_a_MHz": {"HSE06": 36.5, "DD-PBE0": 28.8, "r²SCAN": 30.6, "PBEsol": 0.33, "PBEsol on the mesh": 18.9}, "axial_b_MHz": {"HSE06": 1.29, "DD-PBE0": 0.77, "r²SCAN": 0.64, "PBEsol": 0.15, "PBEsol on the mesh": 0.53}, "principal_values_in_HSE06_MHz": [39.1, 36.3, 34.1]}, {"nucleus": "²⁹Si", "count": 4, "place_Å": "-2.73 -2.73 0.00", "from_the_nearest_atom_with_the_most_spin_Å": 3.86, "neighbours": "4 Si at 2.35 to 2.36 Å", "spin_on_each_atom": {"HSE06": 0.024, "DD-PBE0": 0.028, "r²SCAN": 0.029, "PBEsol": 0.003, "PBEsol on the mesh": 0.011}, "spin_in_its_sphere_in_HSE06": {"s": 0.004, "p": 0.01}, "isotropic_a_MHz": {"HSE06": -31.8, "DD-PBE0": -33.2, "r²SCAN": -36.1, "PBEsol": -0.19, "PBEsol on the mesh": -10.6}, "axial_b_MHz": {"HSE06": -3.27, "DD-PBE0": -3.77, "r²SCAN": -3.88, "PBEsol": 0.2, "PBEsol on the mesh": -1.57}, "principal_values_in_HSE06_MHz": [-38.3, -28.6, -28.4], "axis_of_b_in_HSE06": "0.60 0.60 0.52"}, {"nucleus": "²⁹Si", "count": 8, "place_Å": "-2.74 -0.01 -2.73", "from_the_nearest_atom_with_the_most_spin_Å": 3.86, "neighbours": "4 Si at 2.35 to 2.37 Å", "spin_on_each_atom": {"HSE06": 0.004, "DD-PBE0": 0.005, "r²SCAN": 0.006, "PBEsol": 0.003, "PBEsol on the mesh": 0.014}, "spin_in_its_sphere_in_HSE06": {"p": 0.002}, "isotropic_a_MHz": {"HSE06": -4.33, "DD-PBE0": -4.62, "r²SCAN": -4.15, "PBEsol": -0.4, "PBEsol on the mesh": -13.4}, "axial_b_MHz": {"HSE06": -0.77, "DD-PBE0": -0.94, "r²SCAN": -1.05, "PBEsol": 0.18, "PBEsol on the mesh": -1.9}, "principal_values_in_HSE06_MHz": [-5.86, -3.6, -3.52], "axis_of_b_in_HSE06": "0.66 0.44 0.60"}, {"nucleus": "²⁹Si", "count": 4, "place_Å": "-4.10 4.08 -1.36", "from_the_nearest_atom_with_the_most_spin_Å": 5.94, "neighbours": "4 Si at 2.36 Å", "spin_on_each_atom": {"HSE06": 0.004, "DD-PBE0": 0.006, "r²SCAN": 0.006, "PBEsol": 0.004, "PBEsol on the mesh": 0.003}, "spin_in_its_sphere_in_HSE06": {"p": 0.001}, "isotropic_a_MHz": {"HSE06": -2.09, "DD-PBE0": -2.3, "r²SCAN": -2.48, "PBEsol": -0.05, "PBEsol on the mesh": -0.74}, "axial_b_MHz": {"HSE06": -0.51, "DD-PBE0": -0.71, "r²SCAN": -0.72, "PBEsol": 0.24, "PBEsol on the mesh": -0.34}, "principal_values_in_HSE06_MHz": [-3.11, -1.68, -1.49], "axis_of_b_in_HSE06": "0.62 -0.62 0.48"}, {"nucleus": "²⁹Si", "count": 4, "place_Å": "5.44 5.44 0.00", "from_the_nearest_atom_with_the_most_spin_Å": 7.7, "neighbours": "4 Si at 2.36 Å", "spin_on_each_atom": {"HSE06": 0.002, "DD-PBE0": 0.004, "r²SCAN": 0.004, "PBEsol": 0.004, "PBEsol on the mesh": 0.003}, "spin_in_its_sphere_in_HSE06": {"p": 0.001}, "isotropic_a_MHz": {"HSE06": -1.86, "DD-PBE0": -2.2, "r²SCAN": -2.43, "PBEsol": 0.16, "PBEsol on the mesh": -0.49}, "axial_b_MHz": {"HSE06": -0.27, "DD-PBE0": -0.41, "r²SCAN": -0.42, "PBEsol": 0.19, "PBEsol on the mesh": -0.25}, "principal_values_in_HSE06_MHz": [-2.41, -1.66, -1.53], "axis_of_b_in_HSE06": "-0.52 -0.52 0.67"}, {"nucleus": "²⁹Si", "count": 4, "place_Å": "1.36 -1.36 4.09", "from_the_nearest_atom_with_the_most_spin_Å": 4.52, "neighbours": "4 Si at 2.35 to 2.36 Å", "spin_on_each_atom": {"HSE06": -0.001, "DD-PBE0": 0.0, "r²SCAN": 0.0, "PBEsol": 0.004, "PBEsol on the mesh": 0.002}, "isotropic_a_MHz": {"HSE06": 1.09, "DD-PBE0": 0.88, "r²SCAN": 0.9, "PBEsol": 0.11, "PBEsol on the mesh": 0.85}, "axial_b_MHz": {"HSE06": -0.3, "DD-PBE0": -0.41, "r²SCAN": -0.42, "PBEsol": 0.06, "PBEsol on the mesh": -0.23}, "principal_values_in_HSE06_MHz": [1.49, 1.3, 0.49], "axis_of_b_in_HSE06": "0.33 -0.33 0.88"}, {"nucleus": "²⁹Si", "count": 8, "place_Å": "-4.09 -1.37 -1.36", "from_the_nearest_atom_with_the_most_spin_Å": 4.52, "neighbours": "4 Si at 2.35 to 2.36 Å", "spin_on_each_atom": {"HSE06": 0.001, "DD-PBE0": 0.002, "r²SCAN": 0.001, "PBEsol": 0.004, "PBEsol on the mesh": 0.002}, "isotropic_a_MHz": {"HSE06": 1.0, "DD-PBE0": 1.11, "r²SCAN": 1.48, "PBEsol": 0.1, "PBEsol on the mesh": 0.78}, "axial_b_MHz": {"HSE06": -0.16, "DD-PBE0": -0.21, "r²SCAN": -0.21, "PBEsol": 0.08, "PBEsol on the mesh": -0.27}, "principal_values_in_HSE06_MHz": [1.25, 1.06, 0.68], "axis_of_b_in_HSE06": "0.81 0.01 0.59"}], "agreement_between_methods": {"about": "Each is against HSE06. The overlap is 1 − Σ|s − s′|/Σ(|s| + |s′|) over all atoms, and is 1 where their spins are the same. The counts and the mean are over the shells above that have a principal value of 5 MHz or more in HSE06, and the mean is of the changes' sizes, in the principal value whose axis lies nearest to that of HSE06's largest.", "DD-PBE0": {"overlap_of_the_atoms'_spins": 0.9, "shells_with_the_same_sign_of_a": "3 of 3", "same_strongest_shell": false, "mean_change_in_the_largest_principal_value_percent": 13}, "r²SCAN": {"overlap_of_the_atoms'_spins": 0.92, "shells_with_the_same_sign_of_a": "3 of 3", "same_strongest_shell": false, "mean_change_in_the_largest_principal_value_percent": 13}, "PBEsol": {"overlap_of_the_atoms'_spins": 0.1, "shells_with_the_same_sign_of_a": "3 of 3", "same_strongest_shell": false, "mean_change_in_the_largest_principal_value_percent": 99}}, "host_crystal": {"space_group": "Fd-3m", "primitive_cell_Å": ["0.0000 2.7221 -2.7221", "-2.7221 -2.7221 0.0000", "0.0000 2.7221 2.7221"], "supercell_matrix": [[-3, -6, -3], [-3, 0, 3], [-3, 0, -3]], "nearest_image_Å": 16.3}, "run_times": ["a rough start in PBEsol or PBEsol+U, an HSE06 relaxation, and the couplings in HSE06 and then in the three other methods, and in PBEsol on a mesh, in VASP (216 atoms): 29,171 s on 32 vCPUs (AMD EPYC)."]}